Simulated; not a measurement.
{"title": "F• breaking the Si–Ge back bond of (*Ge)(*Si)(*SiF)SiF, from the Si side, on Si(100)-(2×1), with one F on each dimer atom", "sort": "a radical's attack on a back bond", "process": "chemical etching, by neutral molecules or atoms in a vacuum, with no ions, light or solvent", "equation": "(*Ge)(*Si)(*SiF)SiF + F(g) → (*Si)(*SiF)SiF₂ + *Ge•", "notation": "A star marks an atom that is bound to the rest of the solid, a dot a dangling bond, and (g) one molecule or atom in the gas.", "surface": "Si(100)-(2×1), with one F on each dimer atom. Ge took the place of one of the Si atoms that bind the reacting atom to the solid.", "molecules": ["F, fluorine atom"], "series": [{"series": "A radical breaks one of a surface atom's bonds (the etchant: F; the surface: Si(100)-(2×1), with one F on each dimer atom; the site: 1; the atom's end groups: F; the atom's bonds to the solid: 3; the atom that the radical attacks: the reacting one; the atom's replaced neighbours: 1 Ge; the kind of bond: one to the solid)", "what_changes": "the bond", "here": "to *Ge (a back bond)"}, {"series": "A radical breaks one of a surface atom's bonds (the etchant: F; the surface: Si(100)-(2×1), with one F on each dimer atom; the site: 1; the atom's end groups: F; the atom's bonds to the solid: 3; the atom that the radical attacks: the reacting one; the kind of bond: one to the solid)", "what_changes": "the atom's replaced neighbours, and where an atom has unlike bonds the one that breaks", "here": "1 Ge, bond to *Ge (a back bond)"}, {"series": "A radical breaks one of a surface atom's bonds (the etchant: F; the surface: Si(100)-(2×1), with one F on each dimer atom; the site: 1; the atom's end groups at first: F; the atom that the radical attacks: the reacting one; the atom's replaced neighbours: 1 Ge; the kind of bond: one to the solid; the earlier steps' gas: F₂)", "what_changes": "the number of earlier steps on that atom, and where an atom has unlike bonds the one that breaks", "here": "0, (*Ge)(*Si)(*SiF)SiF, bond to *Ge (a back bond)"}, {"series": "A radical breaks one of a surface atom's bonds (the etchant: X; the surface: Si(100)-(2×1), with one X on each dimer atom; the site: 1; the bond: to *Ge (a back bond); the atom's end groups: X; the atom's bonds to the solid: 3; the atom that the radical attacks: the reacting one; the atom's replaced neighbours: 1 Ge)", "what_changes": "the halogen X", "here": "F"}], "method": {"slab": "The slab was cut from the bulk crystal, with 7 atomic layers and an H-capped back. The lowest 2 layers and their H are held. For this record DFT relaxed all but the 32 held atoms of the slab's 80 (GeSi₅₅H₁₆F₈), in a periodic cell of 10.87 by 10.87 Å at 90° (1.18 nm²) that is 25 Å high.", "dft": "Plane-wave PAW DFT, with a cutoff of 570 eV (around which the plane waves fade out), a 2×2 mesh of k-points shifted from Γ by 0.5 and 0.5 of a step, Gaussian smearing of 0.01 eV and a dipole correction. Each gas is one molecule in a box, at the same cutoff. Structures were converged on r²SCAN+rVV10's own forces, to 0.03 eV/Å unless a doubt says otherwise, by our optimiser, in which a learned potential only chooses the next point. Each energy is then a single point with a search for lower electronic states, magnetic ones included. The values in HSE06-D3(BJ), rev-vdW-DF2 and RPBE are such single points on r²SCAN+rVV10's structures, and not those methods' own minima or saddles. RPBE has no dispersion term, so can put a state that dispersion binds, as it does a large adsorbed molecule, far too high.", "search": "Paths were searched with the potential PET-MAD (PET-MAD-S 1.6, learned from r²SCAN without spin), with D3(BJ) added. From 1 choice of reacting atoms it relaxed 125 poses with the bonds half made, tried to climb from 11 of them to saddles, and drove the bonds from 26 other starts, and found 28 paths, repeats included. The lowest paths, if any, were then tried in DFT. A lower path, or another reaction altogether, may exist. Any barrier between the gas and the path's start wasn't searched for in DFT. Beside those counts, a second search from 23 new starts, with another learned potential, offered DFT no further path. Paths that begin after some other reaction were refused. The lowest product was also sought by a second search, from new starts. Products with no other broken bond were also sought from every side of the bond. The searches for paths gave DFT none of this step. In a further try DFT led the etchant to the bond along 5 open lines, which PET-MAD had helped to choose. On a line, one of the etchant's atoms was held near points 0.2 Å apart while the rest relaxed roughly, and was then let go. Saddles were sought freely from the humps of any line that ended as asked. Of 5 starts, 3 gave the step's new bonds with no other change, and 2 took the etchant to another atom or bond. The path that is given came from that try.", "clusters": "A value “on a cluster” is the slab's in HSE06-D3(BJ), plus the named method's less HSE06-D3(BJ)'s on H15F2GeSi8, which is cut from each structure around the reacting atoms, with H on its 15 cut bonds. A gas is its own cluster. Those runs are the DFT code's, all-electron and scalar-relativistic, with the functionals in x2c-TZVPPall with added diffuse functions, and with no counterpoise correction. CCSD(T) is on restricted Hartree–Fock orbitals, with a frozen core and frozen natural orbitals, in x2c-TZVPPall, and MP2 adds the step to x2c-QZVPPall with diffuse functions, without extrapolating. Whatever the cluster leaves out, such as most of a molecule's binding by dispersion, stays the hybrid's. As a test of the cut, the change from r²SCAN+rVV10 to HSE06-D3(BJ) in the reaction energy differs by 0.07 eV between cluster and slab, or 2% of that value.", "zero_point_terms": "They are harmonic, from the vibrations of 9 atoms at and around the reacting bonds, with all the others held.", "warnings": "The optimiser's points go through the program's interface for dynamics, which can warn of a trajectory's energy whenever the search jumps to an unrelated structure. A real change of electronic state at a given structure shows against its single point, and is then listed as a doubt."}, "known_errors": ["For five abstractions of H from silanes and germane by H or Br atoms in the gas, whose measured activation energies are 0.03 to 0.22 eV, r²SCAN+rVV10 and HSE06-D3(BJ) gave no barrier, and CCSD(T) on r²SCAN+rVV10's paths was 67% too low, so all missed our mark. The highest step of one atom's removal didn't predict the measured activation energies of eight whole etches of Si and SiO₂, and missed our mark. Three of those, all by halogens or their atoms, had a stage for which no path to a stable product was found, and the other five were off by 0.8 eV on average (about 80%).", "In a random 44 steps with a whole barrier, a harder search from another seed moved that by a mean 0.04 eV (3%), and lowered no highest saddle by over 0.05 eV, but in two it found only a barrier 0.3 or 0.5 eV (5 or 48%) higher. Of eight with a partial or stray path, it lowered one by 1.05 eV (75% of those barriers' mean). Of 11 with no barrier, it gave a saddle in one. ", "Energies are electronic ones, extrapolated to no smearing, with no zero-point, thermal or entropy terms and no spin–orbit coupling. They hold for this slab and coverage, and the slab's size wasn't varied for this case."], "doubts": ["Semilocal DFT spreads an unpaired electron too widely, which usually lowers a radical's barriers, and can remove them.", "Some of these results are doubtful; see the notes after them."], "reacting_bonds": {"mechanism_searched": "The radical binds to the reacting Si atom, and the bond parts. An attack on the bond's other atom is another step.", "site_and_mechanism": "directly", "bonds_to_form": ["Si49–F81"], "bonds_to_break": ["Si49–Ge48"]}, "outcome": "No barrier was found along this path. DFT followed it to the reacted state. It starts 0.23 eV below the reactants apart, with the gas's nearest atom 3.2 Å from one of the surface's. The etchant was led in along one line, and was let go 1.9 Å from the atom at which it was aimed. From any point to a later one the energy rose by no more than 0.01 eV. On that line the radical first bound to the bond's other atom, and was led on from there. A free one would probably rest there, and the barrier onward from there isn't given.", "values": [{"quantity": "barrier from the path's start to its end, for a radical that is led past another atom"}, {"quantity": "reaction energy", "definition": "The energy of the path's end less that of the reactants apart. It's negative where the step releases energy. The product is the minimum in which this path ends, and may not be the lowest.", "eV": {"r²SCAN+rVV10": -3.87, "CCSD(T) on a cluster": -3.64, "HSE06-D3(BJ)": -3.58, "rev-vdW-DF2": -4.01, "RPBE": -3.5, "ωB97M-V on a cluster": -3.76}, "agreement": "The slab's 3 methods with dispersion agree on the sign, and span 0.43 eV, or 11% of r²SCAN+rVV10's value. RPBE, without dispersion, has the same sign as r²SCAN+rVV10.", "zero_point_term_to_add_eV": {"r²SCAN+rVV10": 0.06}}], "notes": ["A separate search over sites and conformers found no product of this equation alone that lies more than 0.05 eV below this path's."], "states": {"about": "All of these are r²SCAN+rVV10's, unless a key names another method. An atom's number is its place in the cell, and a bonded neighbour is any atom within about 1.3 times the sum of the covalent radii, which at a saddle can be a mere contact. Energies count from the surface before the step, with any arriving gas far away. Bader's charges are left out where their basins were doubtful, and on a slab with covalent bonds between like atoms, where their signs can mislead. Löwdin's are on another scale, and are too positive by the electrons that their orbitals miss, as their mean shows. Atoms' moments are Hirshfeld's. A slab's gap and edges are those of the whole thin slab at its k-points, surface states and underside included, so they aren't the material's own. Those points omit Γ, so they can overstate even the slab's gap, and serve only to compare states. The dipole is the whole cell's, and is positive where its positive end is on top.", "in_order": [{"state": "the surface before the step", "is": "a minimum", "lengths_Å": {"Si49–Ge48": 2.39}, "bonded_neighbours_Å": {"Ge48": "Si49 2.39, Si56 2.39, Si33 2.40, Si36 2.40", "Si49": "F73 1.60, Si41 2.35, Si52 2.42, Ge48 2.39"}, "loewdin_charges_e": {"Ge48": -0.17, "Si49": 0.72, "mean of all atoms": 0.04}, "gap_eV": {"r²SCAN+rVV10": 1.43, "HSE06-D3(BJ)": 1.88}, "band_edges_from_the_vacuum_eV": {"r²SCAN+rVV10": {"highest_filled": -6.72, "lowest_empty": -5.29}, "HSE06-D3(BJ)": {"highest_filled": -7.09, "lowest_empty": -5.21}}, "dipole_e_Å": -1.0}, {"state": "the arriving gas", "is": "an atom of F", "bonded_neighbours_Å": {"F81": "none"}, "loewdin_charges_e": {"F81": 0.0, "mean of all atoms": 0.0}, "moments_muB": {"molecule": 1.0, "F81": 1.0}}, {"state": "the path's start", "is": "no minimum, but the outer end of the line along which the etchant was led", "energy_eV": -0.23, "lengths_Å": {"Si49–F81": 4.38, "Si49–Ge48": 2.39}}, {"state": "the path's end", "is": "a minimum", "energy_eV": -3.87, "lengths_Å": {"Si49–F81": 1.59, "Si49–Ge48": 3.26}, "bonded_neighbours_Å": {"Ge48": "Si36 2.37, Si33 2.38, Si56 2.38", "Si49": "F81 1.59, F73 1.61, Si41 2.39, Si52 2.40", "F81": "Si49 1.59"}, "loewdin_charges_e": {"Ge48": -0.1, "Si49": 1.17, "F81": -0.45, "mean of all atoms": 0.04}, "moments_muB": {"cell": 1.0, "Ge48": 0.44}, "gap_eV": {"r²SCAN+rVV10": 0.56, "HSE06-D3(BJ)": 0.92}, "dipole_e_Å": -1.04}]}, "structures": {"about": "Positions in Å of the reacting groups and the atoms that hold them, with the vacuum along +z. The minima and saddles are r²SCAN+rVV10's. The slab is periodic in its plane, so two bonded atoms may be printed a cell apart.", "the path's start": "Si33 -0.02 5.45 12.47; Si36 2.72 2.71 12.26; Si41 4.14 6.74 13.72; Ge48 1.39 4.03 13.78; Si49 3.26 4.95 14.95; Si52 4.95 3.21 14.93; Si56 0.49 2.17 14.99; F73 2.92 5.36 16.45; F81 0.19 5.46 18.03", "the path's end": "Si33 -0.04 5.47 12.42; Si36 2.74 2.72 12.24; Si41 4.13 6.71 13.81; Ge48 1.35 4.00 13.67; Si49 3.81 5.07 15.52; Si52 5.05 3.09 14.99; Si56 0.50 2.20 14.97; F73 4.80 5.59 16.68; F81 2.42 4.99 16.29"}, "notes_on_the_results": {"doubts": ["The program warned of the electronic state or energy of the path's end (changed spin)."]}, "run_times": ["r²SCAN+rVV10 relaxation, with the learned potential PET-MAD choosing the steps, 6 runs (80 to 81 atoms): 62 to 1,136 s each on 16 vCPUs (AMD EPYC, Intel Xeon, Intel Xeon 6975P-C).", "r²SCAN+rVV10 single point, with a search for lower electronic states, 8 runs (80 to 81 atoms): 72 to 745 s each on 16 vCPUs (AMD EPYC, AMD EPYC 9755, Intel Xeon 6975P-C).", "search for the step's paths with the learned potential PET-MAD and D3(BJ), 2 runs (81 atoms): 1,104 to 2,069 s each on 16 vCPUs (AMD EPYC, Intel Xeon).", "starts for a second search with the learned potential PET-MAD and D3(BJ), 2 runs (81 atoms): 67 to 100 s each on 8 vCPUs (Intel Xeon).", "searches for saddles and their ends with a learned potential, and not DFT, 2 runs (81 atoms): 4 to 41 s each on one shared H100.", "r²SCAN+rVV10 relaxation of a molecule in the DFT code, with the learned potential PET-MAD choosing the steps (1 atoms): 19 s on 8 vCPUs (AMD EPYC).", "r²SCAN+rVV10 single point of a molecule in the DFT code, with a search for lower electronic states (1 atoms): 22 s on 8 vCPUs (AMD EPYC).", "r²SCAN+rVV10 search for saddles and their ends in the DFT code, with the learned potential PET-MAD choosing the steps, 2 runs (81 atoms): 9,953 to 29,134 s each on 16 vCPUs (Intel Xeon).", "search for the lowest product with the learned potential PET-MAD and D3(BJ), 2 runs (81 atoms): 97 to 119 s each on 16 vCPUs (Intel Xeon).", "single points on a second search's paths with the learned potential PET-MAD and D3(BJ) (81 atoms): 50 s on 4 vCPUs (AMD EPYC).", "rev-vdW-DF2 single point of a molecule in the DFT code, with a search for lower electronic states (1 atoms): 17 s on 8 vCPUs (AMD EPYC).", "RPBE single point of a molecule in the DFT code, with a search for lower electronic states (1 atoms): 8 s on 8 vCPUs (AMD EPYC).", "HSE06-D3(BJ) single point of a molecule in the DFT code, with a search for lower electronic states (1 atoms): 10 s on 8 vCPUs (AMD EPYC).", "rev-vdW-DF2 single point, with a search for lower electronic states, 3 runs (80 to 81 atoms): 62 to 296 s each on 16 vCPUs (AMD EPYC, Intel Xeon, Intel Xeon 6975P-C).", "RPBE single point, with a search for lower electronic states, 3 runs (80 to 81 atoms): 110 to 277 s each on 16 vCPUs (AMD EPYC 9755, Intel Xeon).", "HSE06-D3(BJ) single point, with a search for lower electronic states (80 atoms): 14 s on one H200.", "HSE06-D3(BJ) single point, with a search for lower electronic states, 2 runs (81 atoms): 22 to 25 s each on one H100.", "r²SCAN+rVV10 force constants by finite differences in the DFT code, 4 runs (80 to 81 atoms): 287 to 2,070 s each on 16 vCPUs (AMD EPYC 9755, Intel Xeon, Intel Xeon 6975P-C).", "r²SCAN+rVV10 force constants by finite differences in the DFT code (1 atoms): 24 s on 8 vCPUs (AMD EPYC).", "search for open lines to the bond with the learned potential PET-MAD and D3(BJ) (81 atoms): 486 s on 16 vCPUs (Intel Xeon).", "r²SCAN+rVV10 search for a direct attack in the DFT code, with the learned potential PET-MAD choosing the steps, 5 runs (81 atoms): 1,046 to 3,506 s each on 16 vCPUs (AMD EPYC, Intel Xeon).", "first guesses at the step's saddles with the learned potential PET-MAD and D3(BJ) (81 atoms): 114 s on 16 vCPUs (Intel Xeon).", "relaxations with a learned potential, and not DFT (81 atoms): 7 s on one shared H100.", "checks of the proposed structures with the learned potential PET-MAD and D3(BJ) (81 atoms): 12 s on 8 vCPUs (Intel Xeon).", "search for an intact product with the learned potential PET-MAD and D3(BJ) (81 atoms): 241 s on 16 vCPUs (AMD EPYC).", "single points of a molecule or a capped cluster in HSE06-D3(BJ), ωB97M-V, r²SCAN+rVV10, in a triple-zeta basis, in the DFT code, 3 runs (1 to 26 atoms): 3 to 75 s each on 8 vCPUs (AMD EPYC, AMD EPYC 9755).", "CCSD(T) of a molecule or a capped cluster in a triple-zeta basis, with MP2 in a quadruple-zeta one, in the DFT code, 2 runs (25 to 26 atoms): 146 to 792 s each on 32 vCPUs (AMD EPYC).", "CCSD(T) of a molecule or a capped cluster in a triple-zeta basis, with MP2 in a quadruple-zeta one, in the DFT code (1 atoms): 5 s on 8 vCPUs (AMD EPYC)."]}